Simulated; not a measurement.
{"formula": "MgPt4Al3", "space_group": "Pmma", "property": "plasma frequency and Fermi velocity", "method": {"name": "r²SCAN", "program": "The DFT code and BoltzTraP2 26.3.1", "known_error": "In our tests on 28 metals, its plasma frequencies missed the measured ones by 13% in the median and were mostly too high, most of all in the magnets Fe and FeSn, at 1.7 and 2.6 times the measured."}, "notes": ["BoltzTraP2 interpolated the bands from 7127 irreducible k-points. The sums over the Fermi surface are at 300 K, without spin–orbit coupling. The plasma frequency is Drude's, unscreened. All electrons are taken to have one mean free path λ, which isn't calculated. Correlations that make electrons heavier are left out."], "values": {"plasma_frequency_eV": 5.96, "rms_fermi_velocity_1e5_m_per_s": 8.88, "resistivity_times_mean_free_path_1e-16_ohm_m2": 13.4, "lowest_plasma_frequency_eV": 4.79, "highest_plasma_frequency_eV": 6.98, "resistivity_times_mean_free_path_along_best_axis_1e-16_ohm_m2": 10.2, "resistivity_times_mean_free_path_along_worst_axis_1e-16_ohm_m2": 21.2}, "structure": {"cell": {"a": 8.998, "b": 5.695, "c": 4.557}, "sites": [["Mg", "2a", 0, 0, 0], ["Pt", "4h", 0, 0.2547, 0.5], ["Pt", "4k", 0.25, 0.2555, 0.07], ["Al", "2b", 0, 0.5, 0], ["Al", "2e", 0.25, 0, 0.5616], ["Al", "2f", 0.25, 0.5, 0.5694]], "relaxed_in": "r²SCAN", "starting_structure": "a calculated one from the Alexandria database"}, "ground_state": {"method": "r²SCAN", "program": "dft", "energy_above_hull_meV_per_atom": 66, "magnetic_order": "none"}, "notes_on_the_results": {"notes": ["The plasma frequency is 6.98 eV along c, 5.89 along a and 4.79 along b, with a root mean square of 5.96. On their own k-mesh, these sums have 0.25 states per eV and atom at the Fermi level.", "The resistivity times λ is 10.2 × 10⁻¹⁶ Ω m² along c, 12.7 along a and 21.2 along b, with a harmonic mean of 13.4."]}, "run_times": {"this_property": ["r²SCAN single point with band energies, 23 runs (16 atoms, 180 k-points): from 10 s (bands at 69 k-points) to 34 s (bands at 320 k-points) on 16 vCPUs, summing to 9.4 min.", "BoltzTraP2, band interpolation and Boltzmann transport, 5 runs (16 atoms): from 12 s (9 bands, 69 irreducible k-points) to 48 s (10 bands, 2,678 irreducible k-points) on 4 vCPUs (AMD EPYC), summing to 1.8 min.", "BoltzTraP2, band interpolation and Boltzmann transport (16 atoms, 10 bands, 7,127 irreducible k-points): 2.8 min on 32 vCPUs (AMD EPYC).", "Together these used 4.1 vCPU-hours."]}}